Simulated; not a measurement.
{"formula": "ZnPt3O8", "space_group": "R-3m", "property": "phonon spectrum", "method": {"name": "harmonic phonons by finite displacements in r²SCAN+rVV10", "program": "The DFT code for the forces and phonopy 4.13 for the interpolation, with our own scripts for the force constants and sums", "known_error": "In our tests on crystals that r²SCAN makes magnetic metals, the highest optical frequency at Γ, without any longitudinal shift, was typically 4% from the measured one and at worst 19% (12 crystals), but it gave a stable ferromagnet (hcp Co) a large imaginary mode in two programs."}, "notes": ["The force constants are from frozen waves at 4 distinct wavevectors, on a superlattice that is at least 10 Å across.", "The electrons are smeared by 0.15 eV, which weakens any anomaly that comes from the Fermi surface.", "The sums over the modes are given whether or not the crystal survives to each temperature, and leave out anharmonicity, thermal expansion, the electrons' part and the spins' part.", "The k-points can move a metal's low modes far: in our tests a denser mesh raised one by half in one metal, and made a large imaginary one real in another.", "The spectrum is that of this magnetic state, and weak moments that the real metal lacks could hide an instability.", "An instability that the Fermi surface causes between the calculated wavevectors could be missed, as could a weak one to a uniform strain.", "The Debye temperature is that of a Debye spectrum with the same mean frequency, and can lie far from the usual one, which rests on the sound waves.", "Wavevectors q are in the reciprocal axes of the conventional cell.", "The values leave out spin–orbit coupling.", "The remaining notes are on the crystal's structure and ground state.", "Without a U, r²SCAN+rVV10 can turn an insulating oxide or halide with moments into a metal.", "r²SCAN+rVV10 can give a metal moments that are too large, or that the real one lacks, and can choose the wrong order."], "caution": "Some of these results are doubtful; see the notes after them.", "values": {"has_imaginary_modes": false, "highest_frequency_cm-1": 620, "optical_frequencies_at_gamma_cm-1": [81, 132, 132, 152, 188, 188, 219, 219, 263, 263, 291, 405, 439, 446, 448, 448, 456, 456, 523, 523, 547, 547, 554, 554, 554, 562, 562, 590, 601, 601, 606, 606, 618], "frequencies_at_zone_boundary_cm-1": {"q = (0, 0, 3/2)": [32, 32, 64, 87, 139, 139, 149, 185, 185, 228, 228, 263, 263, 292, 416, 419, 446, 446, 456, 474, 474, 530, 530, 541, 547, 547, 552, 552, 553, 560, 591, 591, 601, 601, 602, 620], "q = (1/2, 0, 1/2)": [54, 62, 84, 85, 119, 121, 157, 190, 199, 204, 212, 263, 274, 286, 362, 390, 430, 445, 480, 480, 497, 522, 524, 534, 536, 538, 559, 564, 569, 570, 573, 582, 582, 603, 604, 612], "q = (0, 1/2, 1)": [59, 70, 90, 93, 125, 126, 156, 188, 197, 202, 217, 260, 265, 296, 381, 402, 413, 440, 467, 490, 511, 519, 538, 543, 544, 551, 552, 559, 562, 566, 568, 573, 577, 597, 601, 607]}, "dispersion_cm-1": {"(ζ, 0, 0)": {"ζ = 0": [0, 0, 0, 81, 132, 132, 152, 188, 188, 219, 219, 263, 263, 291, 405, 439, 446, 448, 448, 456, 456, 523, 523, 547, 547, 553, 554, 554, 562, 562, 590, 601, 601, 606, 606, 618], "ζ = 3/4*": [51, 54, 76, 93, 120, 130, 143, 183, 188, 244, 244, 251, 251, 278, 394, 421, 424, 446, 465, 478, 478, 518, 528, 540, 545, 554, 556, 560, 563, 568, 582, 584, 597, 600, 601, 608], "ζ = 3/2": [59, 70, 90, 93, 125, 126, 156, 188, 197, 202, 217, 260, 265, 296, 381, 402, 413, 440, 467, 490, 511, 519, 538, 543, 544, 551, 552, 559, 562, 566, 568, 573, 577, 597, 601, 607]}, "(ζ, ζ, 0)": {"ζ = 0": [0, 0, 0, 81, 132, 132, 152, 188, 188, 219, 219, 263, 263, 291, 405, 439, 446, 448, 448, 456, 456, 523, 523, 547, 547, 553, 554, 554, 562, 562, 590, 601, 601, 606, 606, 618], "ζ = 1/3*": [56, 72, 73, 114, 122, 124, 154, 178, 192, 195, 240, 242, 281, 322, 329, 401, 416, 444, 479, 501, 508, 513, 529, 531, 540, 550, 554, 559, 564, 570, 576, 581, 584, 585, 589, 616], "ζ = 1/2": [59, 70, 90, 93, 125, 126, 156, 188, 197, 202, 217, 260, 265, 296, 381, 402, 413, 440, 467, 490, 511, 519, 538, 543, 544, 551, 552, 559, 562, 566, 568, 573, 577, 597, 601, 607]}, "(0, 0, ζ)": {"ζ = 0": [0, 0, 0, 81, 132, 132, 152, 188, 188, 219, 219, 263, 263, 291, 405, 439, 446, 448, 448, 456, 456, 523, 523, 547, 547, 553, 554, 554, 562, 562, 590, 601, 601, 606, 606, 618], "ζ = 3/4*": [25, 25, 46, 85, 136, 136, 150, 186, 186, 219, 219, 263, 263, 292, 408, 433, 447, 448, 448, 463, 463, 526, 526, 546, 547, 547, 553, 553, 553, 562, 594, 594, 609, 609, 609, 612], "ζ = 3/2": [32, 32, 64, 87, 139, 139, 149, 185, 185, 228, 228, 263, 263, 292, 416, 419, 446, 446, 456, 474, 474, 530, 530, 541, 547, 547, 552, 552, 553, 560, 591, 591, 601, 601, 602, 620]}}, "density_of_states": {"bin_width_cm-1": 40, "percent_of_modes": [1, 6, 5, 7, 6, 5, 7, 2, 1, 2, 5, 7, 7, 15, 18, 6]}, "mean_frequency_cm-1": 386, "mean_frequency_by_element_cm-1": {"Zn": 166, "Pt": 196, "O": 484}, "debye_temperature_of_the_mean_frequency_K": 740, "widest_gap_cm-1": 0, "zero_point_energy_meV_per_atom": 71.8, "vibrational_free_energy_meV_per_atom": {"50 K": 71, "100 K": 70, "200 K": 61, "298 K": 45, "600 K": -37, "1000 K": -200}, "vibrational_entropy_J_per_K_mol_atoms": {"50 K": 1.8, "100 K": 5.0, "200 K": 11.9, "298 K": 18.3, "600 K": 33.0, "1000 K": 45.1}, "isochoric_heat_capacity_J_per_K_mol_atoms": {"50 K": 3.0, "100 K": 6.7, "200 K": 13.8, "298 K": 18.3, "600 K": 22.9, "1000 K": 24.2}, "isochoric_specific_heat_at_298_K_J_per_g_K": 0.281, "mean_on_site_force_constant_N_per_m": {"Zn": 140, "Pt": 669, "O": 237}, "rms_displacement_along_one_axis_at_298_K_Å": null, "rms_displacement_along_one_axis_at_0_K_Å": null, "rms_displacement_by_axis_at_298_K_Å": null}, "structure": {"cell": {"a": 6.211, "c": 12.484}, "sites": [["Zn", "3a", 0, 0, 0], ["Pt", "9e", 0.5, 0, 0], ["O", "6c", 0, 0, 0.2561], ["O", "18h", 0.1599, 0.8401, 0.593]], "relaxed_in": "r²SCAN+rVV10", "starting_structure": "a calculated one from the Alexandria database"}, "ground_state": {"method": "r²SCAN+rVV10", "program": "dft", "energy_above_hull_meV_per_atom": 160, "magnetic_order": "ferromagnetic"}, "notes_on_the_results": {"notes": ["No mode is imaginary at the wavevectors that were calculated. Between them the interpolation dips to 4i cm⁻¹ in a few modes, which is probably its own error.", "The zone's boundary is listed only where a wave doubles the cell. The softest mode there has 77% of its kinetic energy on Pt and 16% on O, and moves the atoms mostly perpendicular to c.", "The spectrum has no gap wider than 6 cm⁻¹.", "The displacements are unsettled and may be far off, and the sums at 50 to 200 K are less sure than the rest, since they rest on the longest waves, which the interpolation makes too soft.", "It's calculated as a metal, without LO–TO splitting, so if the real crystal has a gap, the top of each band of modes may be too low.", "The forces are those of its calculated ferromagnetic order at 0 K.", "The dispersion's lines are in the reciprocal axes of the conventional cell, and run from Γ up to the wave that doubles the primitive cell. A point with * is interpolated, which is least sure for the lowest branches, and can make a real mode imaginary. Here the interpolation may well make the lowest modes too soft."]}, "run_times": {"this_property": ["r²SCAN+rVV10 single point, 41 runs (spin-polarised): from 9 s (12 atoms, 8×8×8 k-mesh) to 3.3 min (24 atoms, 256 k-points) on 16 vCPUs, summing to 65 min.", "phonopy, phonon spectrum and thermal properties from given force constants (12 atoms): 2 s on 4 vCPUs (AMD EPYC).", "phonopy, phonon density of states from given force constants (12 atoms): 2 s on 4 vCPUs (AMD EPYC).", "phonopy, phonon dispersion from given force constants (12 atoms): 2 s on 4 vCPUs (AMD EPYC).", "Together these used 17 vCPU-hours."]}}